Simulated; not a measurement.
{"formula": "Hf4CoNiAs2", "space_group": "Pm", "property": "magnetic moments under pressure", "method": {"name": "r²SCAN, from cells of slightly less and more volume with the shape and atoms relaxed, at 0 K", "program": "dft", "known_error": "In our tests of r²SCAN on three strongly magnetic metals, the net moment's fall with pressure was within 12% of the measured one in two of them, but three times too small in YFe₂, and in 29 crystals whose d ln m/d ln V was 1 or more, another meta-GGA found no magnetic order in half, and typically differed by a factor of two in the rest."}, "notes": ["The values leave out spin–orbit coupling.", "The remaining notes are on the crystal's structure and ground state.", "r²SCAN puts the magnetic metals Cr, Fe and Co too low in energy beside many of their compounds, so one that has been made can seem unstable, most of all where that element is among its competing phases.", "r²SCAN can give a metal moments that are too large, or that the real one lacks, and can choose the wrong order."], "structure": {"cell": {"a": 5.266, "b": 3.645, "c": 7.527, "beta": 108.98}, "sites": [["Hf", "1a", 0, 0, 0], ["Hf", "1a", 0.4649, 0, 0.4844], ["Hf", "1b", 0.0705, 0.5, 0.6508], ["Hf", "1b", 0.5344, 0.5, 0.1249], ["Co", "1a", 0.3949, 0, 0.8626], ["Ni", "1b", 0.1324, 0.5, 0.2731], ["As", "1a", 0.8976, 0, 0.3576], ["As", "1b", 0.6362, 0.5, 0.774]], "relaxed_in": "r²SCAN", "starting_structure": "a calculated one from the Open Quantum Materials Database"}, "values": {"log_moment_slope_with_log_volume": 4.95, "hydrostatic_bulk_modulus_GPa": 155}, "ground_state": {"method": "r²SCAN", "program": "dft", "energy_above_hull_meV_per_atom": 8, "magnetic_order": "antiferromagnetic"}, "notes_on_the_results": {"notes": ["With 2% less and more volume (steps of 0.02 in ln V), and the shape and atoms relaxed, in the same magnetic order, the pressure changes by +3.23 and −2.96 GPa, which is a bulk modulus of 155 GPa. Each 1% of volume changes a by 0.31%, b by 0.28% and c by 0.36%, and the angles too.", "The integral of the spin density's size, which is 0.17 μB per atom, changes by −10.47% when squeezed and by +9.34% when stretched, so d ln m/d ln V is 4.95."]}, "run_times": {"this_property": ["r²SCAN relaxation in a fixed cell, 7 runs (16 atoms, 384 k-points, spin-polarised): from 3.8 min (2 steps) to 6.4 min (4 steps) on 16 vCPUs (AMD EPYC), summing to 35 min."]}}